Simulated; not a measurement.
{"series": "H₂S splitting across the bonds of hydrogenated amorphous silicon, with 10% H", "what_changes": "the bond", "about": "These values are gathered from the members' own records, and the series may have further members that aren't given here. A pair of members is compared in the methods that have both. The methods disagree on it if two put it in opposite orders, each by more than any stated margin, and it's otherwise too close to tell if one is within that margin. Signs are counted likewise. A percentage is null where the mean size is within the margin. Agreement between methods doesn't show that they're right.", "quantities": [{"quantity": "the lowest top over the free gas, in eV", "methods_and_checks": ["Plane-wave PAW DFT in VASP 6.6.1, at Γ, in periodic amorphous cells with no surface, which a learned potential quenched or annealed and DFT relaxed. The learned potential PET-MAD searched the bonds, and r²SCAN+rVV10 repeated a few. The other methods are single points at its structures. A molecule H–Y splits across a bond M–X, to give M–Y and X–H. It reacts, with no second one to help it, and energies have no zero-point term. A top is a path's highest saddle, and its barrier counts from the lowest minimum found before it, inside the film. A lowest value is among the few bonds that DFT repeated, and a typical one is a mean over about three near the potential's median. Energies over the free gas include the strain of making room in a cell of fixed volume, which a surface would spare, and which can outweigh the bonds' own energies in a dense film or for a large molecule. At a metal, Y usually ends among several cations, of which M is only one and needn't be the nearest, so a film's different bonds can give much the same products. In a silicate X may have no second Si, so that the reaction there cuts no bridge between two Si. These reactions missed our thin check against measurements: the lowest energies of reaction were about 1.1 eV (530%) too low, the measured ones lay between our lowest and typical ones, and one of three orders was wrong. In small molecules all four functionals put such tops about 0.2 eV (15%) under CCSD(T)'s, so their agreement doesn't bound the error. A typical value is also unsure by about 0.2 eV (11 to 27%), from the choice of bonds. In films with a metal, a harder search moved values by up to 0.4 eV (about half their size), and a large molecule's typical ones by far more."], "members": [{"member": "Si–H", "note": "The path's stretches weren't all joined by saddles' own descents, so it may have a further hump. At the top, the gap nearly closes, so a single determinant may be unreliable.", "r²SCAN+rVV10": 0.81, "r²SCAN": 1.22, "rev-vdW-DF2": 0.35, "PBE0-D3(BJ)": 0.66}, {"member": "Si–Si", "r²SCAN": 0.79, "rev-vdW-DF2": 0.25, "PBE0-D3(BJ)": 0.21}]}, {"quantity": "the barrier at the bond with the lowest top, in eV", "methods_and_checks": ["Plane-wave PAW DFT in VASP 6.6.1, at Γ, in periodic amorphous cells with no surface, which a learned potential quenched or annealed and DFT relaxed. The learned potential PET-MAD searched the bonds, and r²SCAN+rVV10 repeated a few. The other methods are single points at its structures. A molecule H–Y splits across a bond M–X, to give M–Y and X–H. It reacts, with no second one to help it, and energies have no zero-point term. A top is a path's highest saddle, and its barrier counts from the lowest minimum found before it, inside the film. A lowest value is among the few bonds that DFT repeated, and a typical one is a mean over about three near the potential's median. Energies over the free gas include the strain of making room in a cell of fixed volume, which a surface would spare, and which can outweigh the bonds' own energies in a dense film or for a large molecule. At a metal, Y usually ends among several cations, of which M is only one and needn't be the nearest, so a film's different bonds can give much the same products. In a silicate X may have no second Si, so that the reaction there cuts no bridge between two Si. These reactions missed our thin check against measurements: the lowest energies of reaction were about 1.1 eV (530%) too low, the measured ones lay between our lowest and typical ones, and one of three orders was wrong. In small molecules all four functionals put such tops about 0.2 eV (15%) under CCSD(T)'s, so their agreement doesn't bound the error. A typical value is also unsure by about 0.2 eV (11 to 27%), from the choice of bonds. In films with a metal, a harder search moved values by up to 0.4 eV (about half their size), and a large molecule's typical ones by far more."], "members": [{"member": "Si–H", "note": "The path's stretches weren't all joined by saddles' own descents, so it may have a further hump. At the top, the gap nearly closes, so a single determinant may be unreliable.", "r²SCAN+rVV10": 1.13, "r²SCAN": 1.19, "rev-vdW-DF2": 0.73, "PBE0-D3(BJ)": 1.22}, {"member": "Si–Si", "r²SCAN+rVV10": 0.76, "r²SCAN": 0.77, "rev-vdW-DF2": 0.65, "PBE0-D3(BJ)": 0.8}], "agreement": {"margin": 0.1, "all methods": {"on_each_member's_sign": {"agree": 2, "disagree": 0}, "on_each_pair's_order": {"agree": 0, "disagree": 0, "too_close_to_tell": 1}}, "r²SCAN against r²SCAN+rVV10": {"on_each_member's_sign": {"agree": 2, "disagree": 0}, "on_each_pair's_order": {"agree": 1, "disagree": 0}, "mean_difference": 0.035, "mean_absolute_difference_as_percent_of_the_mean_size": 3.7, "mean_absolute_difference_in_changes_between_members_as_percent_of_their_mean_size": 13.5}, "rev-vdW-DF2 against r²SCAN+rVV10": {"on_each_member's_sign": {"agree": 2, "disagree": 0}, "on_each_pair's_order": {"agree": 0, "disagree": 0, "too_close_to_tell": 1}, "mean_difference": -0.255, "mean_absolute_difference_as_percent_of_the_mean_size": 27.0, "mean_absolute_difference_in_changes_between_members_as_percent_of_their_mean_size": 78.4}, "PBE0-D3(BJ) against r²SCAN+rVV10": {"on_each_member's_sign": {"agree": 2, "disagree": 0}, "on_each_pair's_order": {"agree": 1, "disagree": 0}, "mean_difference": 0.065, "mean_absolute_difference_as_percent_of_the_mean_size": 6.9, "mean_absolute_difference_in_changes_between_members_as_percent_of_their_mean_size": 13.5}}}, {"quantity": "the lowest energy of reaction, in eV", "methods_and_checks": ["Plane-wave PAW DFT in VASP 6.6.1, at Γ, in periodic amorphous cells with no surface, which a learned potential quenched or annealed and DFT relaxed. The learned potential PET-MAD searched the bonds, and r²SCAN+rVV10 repeated a few. The other methods are single points at its structures. A molecule H–Y splits across a bond M–X, to give M–Y and X–H. It reacts, with no second one to help it, and energies have no zero-point term. A top is a path's highest saddle, and its barrier counts from the lowest minimum found before it, inside the film. A lowest value is among the few bonds that DFT repeated, and a typical one is a mean over about three near the potential's median. Energies over the free gas include the strain of making room in a cell of fixed volume, which a surface would spare, and which can outweigh the bonds' own energies in a dense film or for a large molecule. At a metal, Y usually ends among several cations, of which M is only one and needn't be the nearest, so a film's different bonds can give much the same products. In a silicate X may have no second Si, so that the reaction there cuts no bridge between two Si. These reactions missed our thin check against measurements: the lowest energies of reaction were about 1.1 eV (530%) too low, the measured ones lay between our lowest and typical ones, and one of three orders was wrong. In small molecules all four functionals put such tops about 0.2 eV (15%) under CCSD(T)'s, so their agreement doesn't bound the error. A typical value is also unsure by about 0.2 eV (11 to 27%), from the choice of bonds. In films with a metal, a harder search moved values by up to 0.4 eV (about half their size), and a large molecule's typical ones by far more."], "members": [{"member": "Si–H", "r²SCAN+rVV10": -0.67, "rev-vdW-DF2": -0.72, "PBE0-D3(BJ)": -0.76}, {"member": "Si–Si", "note": "A rearrangement of the film's own is taken out of it.", "r²SCAN+rVV10": -0.9, "r²SCAN": -0.59, "rev-vdW-DF2": -0.76, "PBE0-D3(BJ)": -1.07}]}, {"quantity": "a typical top over the free gas, in eV", "methods_and_checks": ["Plane-wave PAW DFT in VASP 6.6.1, at Γ, in periodic amorphous cells with no surface, which a learned potential quenched or annealed and DFT relaxed. The learned potential PET-MAD searched the bonds, and r²SCAN+rVV10 repeated a few. The other methods are single points at its structures. A molecule H–Y splits across a bond M–X, to give M–Y and X–H. It reacts, with no second one to help it, and energies have no zero-point term. A top is a path's highest saddle, and its barrier counts from the lowest minimum found before it, inside the film. A lowest value is among the few bonds that DFT repeated, and a typical one is a mean over about three near the potential's median. Energies over the free gas include the strain of making room in a cell of fixed volume, which a surface would spare, and which can outweigh the bonds' own energies in a dense film or for a large molecule. At a metal, Y usually ends among several cations, of which M is only one and needn't be the nearest, so a film's different bonds can give much the same products. In a silicate X may have no second Si, so that the reaction there cuts no bridge between two Si. These reactions missed our thin check against measurements: the lowest energies of reaction were about 1.1 eV (530%) too low, the measured ones lay between our lowest and typical ones, and one of three orders was wrong. In small molecules all four functionals put such tops about 0.2 eV (15%) under CCSD(T)'s, so their agreement doesn't bound the error. A typical value is also unsure by about 0.2 eV (11 to 27%), from the choice of bonds. In films with a metal, a harder search moved values by up to 0.4 eV (about half their size), and a large molecule's typical ones by far more."], "members": [{"member": "Si–H", "note": "It's over 3 bonds.", "r²SCAN+rVV10": 1.85, "r²SCAN": 2.19, "rev-vdW-DF2": 1.66, "PBE0-D3(BJ)": 1.63}, {"member": "Si–Si", "note": "It's over 3 bonds. The potential found a path of this reaction's own at only 7 of 24 random bonds. M and X stay bonded at 1 of them.", "r²SCAN+rVV10": 2.04, "r²SCAN": 2.38, "rev-vdW-DF2": 1.79, "PBE0-D3(BJ)": 1.74}], "agreement": {"margin": 0.1, "all methods": {"on_each_member's_sign": {"agree": 2, "disagree": 0}, "on_each_pair's_order": {"agree": 1, "disagree": 0}}, "r²SCAN against r²SCAN+rVV10": {"on_each_member's_sign": {"agree": 2, "disagree": 0}, "on_each_pair's_order": {"agree": 1, "disagree": 0}, "mean_difference": 0.34, "mean_absolute_difference_as_percent_of_the_mean_size": 17.5, "mean_absolute_difference_in_changes_between_members_as_percent_of_their_mean_size": 0.0}, "rev-vdW-DF2 against r²SCAN+rVV10": {"on_each_member's_sign": {"agree": 2, "disagree": 0}, "on_each_pair's_order": {"agree": 1, "disagree": 0}, "mean_difference": -0.22, "mean_absolute_difference_as_percent_of_the_mean_size": 11.3, "mean_absolute_difference_in_changes_between_members_as_percent_of_their_mean_size": 31.6}, "PBE0-D3(BJ) against r²SCAN+rVV10": {"on_each_member's_sign": {"agree": 2, "disagree": 0}, "on_each_pair's_order": {"agree": 1, "disagree": 0}, "mean_difference": -0.26, "mean_absolute_difference_as_percent_of_the_mean_size": 13.4, "mean_absolute_difference_in_changes_between_members_as_percent_of_their_mean_size": 42.1}}}, {"quantity": "a typical barrier, in eV", "methods_and_checks": ["Plane-wave PAW DFT in VASP 6.6.1, at Γ, in periodic amorphous cells with no surface, which a learned potential quenched or annealed and DFT relaxed. The learned potential PET-MAD searched the bonds, and r²SCAN+rVV10 repeated a few. The other methods are single points at its structures. A molecule H–Y splits across a bond M–X, to give M–Y and X–H. It reacts, with no second one to help it, and energies have no zero-point term. A top is a path's highest saddle, and its barrier counts from the lowest minimum found before it, inside the film. A lowest value is among the few bonds that DFT repeated, and a typical one is a mean over about three near the potential's median. Energies over the free gas include the strain of making room in a cell of fixed volume, which a surface would spare, and which can outweigh the bonds' own energies in a dense film or for a large molecule. At a metal, Y usually ends among several cations, of which M is only one and needn't be the nearest, so a film's different bonds can give much the same products. In a silicate X may have no second Si, so that the reaction there cuts no bridge between two Si. These reactions missed our thin check against measurements: the lowest energies of reaction were about 1.1 eV (530%) too low, the measured ones lay between our lowest and typical ones, and one of three orders was wrong. In small molecules all four functionals put such tops about 0.2 eV (15%) under CCSD(T)'s, so their agreement doesn't bound the error. A typical value is also unsure by about 0.2 eV (11 to 27%), from the choice of bonds. In films with a metal, a harder search moved values by up to 0.4 eV (about half their size), and a large molecule's typical ones by far more."], "members": [{"member": "Si–H", "note": "It's over 3 bonds.", "r²SCAN+rVV10": 1.4, "r²SCAN": 1.4, "rev-vdW-DF2": 1.31, "PBE0-D3(BJ)": 1.46}, {"member": "Si–Si", "note": "It's over 3 bonds. The potential found a path of this reaction's own at only 7 of 24 random bonds. M and X stay bonded at 1 of them.", "r²SCAN+rVV10": 1.07, "r²SCAN": 1.06, "rev-vdW-DF2": 1.0, "PBE0-D3(BJ)": 1.11}], "agreement": {"margin": 0.1, "all methods": {"on_each_member's_sign": {"agree": 2, "disagree": 0}, "on_each_pair's_order": {"agree": 1, "disagree": 0}}, "r²SCAN against r²SCAN+rVV10": {"on_each_member's_sign": {"agree": 2, "disagree": 0}, "on_each_pair's_order": {"agree": 1, "disagree": 0}, "mean_difference": -0.005, "mean_absolute_difference_as_percent_of_the_mean_size": 0.4, "mean_absolute_difference_in_changes_between_members_as_percent_of_their_mean_size": 3.0}, "rev-vdW-DF2 against r²SCAN+rVV10": {"on_each_member's_sign": {"agree": 2, "disagree": 0}, "on_each_pair's_order": {"agree": 1, "disagree": 0}, "mean_difference": -0.08, "mean_absolute_difference_as_percent_of_the_mean_size": 6.5, "mean_absolute_difference_in_changes_between_members_as_percent_of_their_mean_size": 6.1}, "PBE0-D3(BJ) against r²SCAN+rVV10": {"on_each_member's_sign": {"agree": 2, "disagree": 0}, "on_each_pair's_order": {"agree": 1, "disagree": 0}, "mean_difference": 0.05, "mean_absolute_difference_as_percent_of_the_mean_size": 4.0, "mean_absolute_difference_in_changes_between_members_as_percent_of_their_mean_size": 6.1}}}, {"quantity": "a typical energy of reaction, in eV", "methods_and_checks": ["Plane-wave PAW DFT in VASP 6.6.1, at Γ, in periodic amorphous cells with no surface, which a learned potential quenched or annealed and DFT relaxed. The learned potential PET-MAD searched the bonds, and r²SCAN+rVV10 repeated a few. The other methods are single points at its structures. A molecule H–Y splits across a bond M–X, to give M–Y and X–H. It reacts, with no second one to help it, and energies have no zero-point term. A top is a path's highest saddle, and its barrier counts from the lowest minimum found before it, inside the film. A lowest value is among the few bonds that DFT repeated, and a typical one is a mean over about three near the potential's median. Energies over the free gas include the strain of making room in a cell of fixed volume, which a surface would spare, and which can outweigh the bonds' own energies in a dense film or for a large molecule. At a metal, Y usually ends among several cations, of which M is only one and needn't be the nearest, so a film's different bonds can give much the same products. In a silicate X may have no second Si, so that the reaction there cuts no bridge between two Si. These reactions missed our thin check against measurements: the lowest energies of reaction were about 1.1 eV (530%) too low, the measured ones lay between our lowest and typical ones, and one of three orders was wrong. In small molecules all four functionals put such tops about 0.2 eV (15%) under CCSD(T)'s, so their agreement doesn't bound the error. A typical value is also unsure by about 0.2 eV (11 to 27%), from the choice of bonds. In films with a metal, a harder search moved values by up to 0.4 eV (about half their size), and a large molecule's typical ones by far more."], "members": [{"member": "Si–H", "note": "It's over 3 bonds.", "r²SCAN+rVV10": -0.12, "r²SCAN": 0.12, "rev-vdW-DF2": -0.2, "PBE0-D3(BJ)": -0.28}, {"member": "Si–Si", "note": "It's over 3 bonds. The potential found a path of this reaction's own at only 7 of 24 random bonds. M and X stay bonded at 1 of them.", "r²SCAN+rVV10": 0.95, "r²SCAN": 1.28, "rev-vdW-DF2": 0.76, "PBE0-D3(BJ)": 0.61}], "agreement": {"margin": 0.1, "all methods": {"on_each_member's_sign": {"agree": 1, "disagree": 1}, "on_each_pair's_order": {"agree": 1, "disagree": 0}}, "r²SCAN against r²SCAN+rVV10": {"on_each_member's_sign": {"agree": 1, "disagree": 1}, "on_each_pair's_order": {"agree": 1, "disagree": 0}, "mean_difference": 0.285, "mean_absolute_difference_as_percent_of_the_mean_size": 53.3, "mean_absolute_difference_in_changes_between_members_as_percent_of_their_mean_size": 8.4}, "rev-vdW-DF2 against r²SCAN+rVV10": {"on_each_member's_sign": {"agree": 2, "disagree": 0}, "on_each_pair's_order": {"agree": 1, "disagree": 0}, "mean_difference": -0.135, "mean_absolute_difference_as_percent_of_the_mean_size": 25.2, "mean_absolute_difference_in_changes_between_members_as_percent_of_their_mean_size": 10.3}, "PBE0-D3(BJ) against r²SCAN+rVV10": {"on_each_member's_sign": {"agree": 2, "disagree": 0}, "on_each_pair's_order": {"agree": 1, "disagree": 0}, "mean_difference": -0.25, "mean_absolute_difference_as_percent_of_the_mean_size": 46.7, "mean_absolute_difference_in_changes_between_members_as_percent_of_their_mean_size": 16.8}}}]}